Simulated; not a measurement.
{"formula": "AgMnTe2", "space_group": "Ibam", "property": "electric field gradients and quadrupole couplings", "method": {"name": "r²SCAN+rVV10", "program": "dft", "known_error": "In our tests on 74 crystals, none a known magnet or with a U, 83 quadrupole couplings lay typically 10% from the measured ones, but small ones can be far off, and in four salts with nearly degenerate d orbitals Fe's Mössbauer splittings were mostly 1.6 to 3 times too large."}, "notes": ["The gradients are for atoms at rest. Vzz is the tensor's principal value of largest size. A coupling is the size of eQVzz/h, for the isotope's tabulated quadrupole moment Q (Stone, IAEA, INDC(NDS)-0833, 2021).", "Spin–orbit coupling is left out, which can move the gradients at and beside Te. In our tests it moved some heavy elements' by next to nothing, and Bi's in Bi₂Se₃ by over half.", "The gradients are those of the magnetic state, whose order, uneven filling of the orbitals or slight distortion can give a site a gradient or an asymmetry that the structure's symmetry forbids. Where it makes a site's atoms differ, the largest is given. An NQR line leaves out the hyperfine field of that order, which would split it.", "The remaining notes are on the crystal's structure and ground state.", "r²SCAN+rVV10 can give a metal moments that are too large, or that the real one lacks, and can choose the wrong order."], "caution": "Some of these results are doubtful; see the notes after them.", "values": {"sites": {"Ag": {"Vzz_1e21_V_per_m2": 1.62, "asymmetry": 0.76}, "Mn": {"Vzz_1e21_V_per_m2": 0.72, "asymmetry": 0.17, "Vzz_axis": "along a", "isotope": "55Mn", "quadrupole_coupling_size_MHz": 5.72, "highest_NQR_line_MHz": 1.71}, "Te": {"Vzz_1e21_V_per_m2": -6.25, "asymmetry": 0.93}}}, "structure": {"cell": {"a": 6.003, "b": 11.981, "c": 6.111}, "sites": [["Ag", "4a", 0, 0, 0.25], ["Mn", "4b", 0.5, 0, 0.25], ["Te", "8j", 0.2244, 0.355, 0]], "relaxed_in": "r²SCAN+rVV10", "starting_structure": "a calculated one from the Alexandria database"}, "ground_state": {"method": "r²SCAN+rVV10", "program": "dft", "energy_above_hull_meV_per_atom": 75, "magnetic_order": "ferromagnetic"}, "notes_on_the_results": {"notes": ["By Löwdin's projections, Mn's d orbitals hold 5.46 electrons, and dxy + dx²−y² − (dxz + dyz)/2 − dz² is −0.01, with z along the axis of Vzz. These counts move charge from anions to cations, so they compare only between sites with like neighbours, and to about 0.03 electron. A positive imbalance makes Vzz more positive, but uneven p orbitals, which aren't counted, often outweigh it.", "At Ag and Te, a coarser mesh of k-points may change the gradient by up to a quarter, or by 0.04 × 10²¹ V/m² where it is small.", "Where the asymmetry is near 1, Vzz's sign and axis say little."]}, "run_times": {"this_property": ["r²SCAN+rVV10 single point with electric field gradients, 2 runs (8 atoms, spin-polarised): 27 s (864 k-points) and 98 s (2,000 k-points) on 16 vCPUs.", "r²SCAN+rVV10 single point (8 atoms, 432 k-points, spin-polarised): 22 s on 16 vCPUs (AMD EPYC).", "Together these used 39 vCPU-minutes."]}}